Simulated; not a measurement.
{"formula": "Ag2TaSe4", "space_group": "P-42m", "property": "Bader charges", "method": {"name": "r²SCAN+rVV10, with Bader's analysis of the density", "program": "our DFT code", "known_error": "In our tests on over 100 crystals, our DFT code's and VASP's mean charges of an element differed by 0.01 e in the median, and by about 0.3 e at most, in perchlorates, where our DFT code's match a calculation with all the electrons."}, "notes": ["A Bader charge is not an oxidation state: in a salt it's usually smaller, and in an alloy it also counts how the atoms share the space.", "Our own script averages the atoms' charges, and gives any maximum of the density on a bond between two like atoms of a non-metal or metalloid to those atoms.", "Electrons between the atoms, as in an electride, count as an atom's unless the density has a maximum there.", "The values leave out spin–orbit coupling."], "values": {"mean_charges_e": {"Ag": 0.27, "Ta": 1.77, "Se": -0.58}, "mean_basin_volumes_Å3": {"Ag": 22.9, "Ta": 15.0, "Se": 34.3}}, "structure": {"cell": {"a": 6.078, "c": 5.363}, "sites": [["Ag", "2e", 0.5, 0, 0], ["Ta", "1a", 0, 0, 0], ["Se", "4n", 0.225, 0.225, 0.273]], "relaxed_in": "r²SCAN+rVV10", "starting_structure": "a calculated one from the Alexandria database"}, "ground_state": {"method": "r²SCAN+rVV10", "program": "our DFT code", "energy_above_hull_meV_per_atom": 121, "magnetic_order": "none"}, "run_times": {"this_property": ["Our DFT code, r²SCAN+rVV10 single point with Bader charges (7 atoms, 432 k-points): 42 s on 4 vCPUs (Intel Xeon)."]}}